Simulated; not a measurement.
{"material": "amorphous SiO₂/largely crystalline HfO₂ with an oxide layer of 75% Pa and 25% In", "family": "dipole layers between amorphous silica and largely crystalline hafnia", "design": {"dopant": "In", "codopant": "Pa", "share": 75}, "added_cations_1e14_per_cm2": {"In": 1.81, "Pa": 5.44}, "method": "Learned potentials made this structure. NEP89 quenched the two films, and PET-MAD relaxed them, and then, with every mass set to 25 u, melted the middle of the stack at 5000 K, held it at 3200 K for 4.5 ps, cooled it to 1400 K in 9 ps and then to 100 K, and relaxed it. r²SCAN at 500 eV (PAW, Γ point, dipole correction) then relaxed it for up to 12 steps, towards 0.12 eV/Å. Atoms tagged 0 stayed where the potentials put them, and those tagged 2 moved as one body. The undoped stacks' and crystalline oxides' values were calculated beforehand in the DFT code, with the same PAW files. A threshold shift is the vacuum step of a blank, which is the same stack with a layer of HfO₂, less this stack's.", "check_against_measurements": "This method missed its check: for six elements, differences between mean shifts were 0.32 V off, where 0.25 was allowed and predicting no change gives 0.44. That supports a large change's direction, and not its size. The other quantities are unchecked. No measured shift was compared for In. No measured shift was compared for Pa.", "limits": "There is no silicon channel, gate metal or fixed charge, and the layer was put at the interface by hand. The potentials have no explicit long-range electrostatics. PET-MAD's energies favour large dipoles more than r²SCAN's do, so it probably exaggerates differences between layers. The slab's free faces can set its gap. The melt's height is fixed by an assumed volume for each oxide, which the added thickness mostly repeats.", "note": "This is one small glass. Its step scatters from glass to glass by 0.6 to 1.2 V, depending on the layer, so only the mean of many is a prediction. A state's shares are as the DFT code divides it among the atoms, and another division would give other shares.", "zero_of_the_shifts": "The blank only adds HfO₂ to HfO₂, which should shift nothing, yet its vacuum step lies 0.26 ± 0.05 V from that of the stack with no layer, for an unknown cause. So the zero of these shifts is unsure by about that much, and those from the blank were mostly more negative than the measured ones. This layer's mean shift is negative from the blank and positive from the stack with no layer, so the calculation doesn't show which way it moves a threshold.", "threshold_shift_of_all_cells_V": {"mean": -0.176, "standard_error": 0.06, "cells": 127, "mean_from_the_stack_with_no_layer": 0.085}, "r2SCAN": {"vacuum_step_hafnia_less_silica_eV": -1.838, "slab_gap_eV": 3.093, "highest_filled_state_shares": {"O": 0.92, "Si": 0.02, "Hf": 0.0, "Pa": 0.05, "In": 0.0}, "lowest_empty_state_shares": {"O": 0.1, "Si": 0.0, "Hf": 0.0, "Pa": 0.9, "In": 0.0}, "threshold_shift_V": -0.548, "largest_force_left_eV_per_angstrom": 0.594, "dopants": {"In": {"effective_coordination_number": 5.29, "oxygen_bond_angstrom": 2.146, "share_of_its_oxygens_on_Si": 0.44, "share_of_its_oxygens_on_Hf": 0.33}, "Pa": {"effective_coordination_number": 5.07, "oxygen_bond_angstrom": 2.162, "share_of_its_oxygens_on_Si": 0.54, "share_of_its_oxygens_on_Hf": 0.32}}, "Si_O_Si_bridges": 39, "oxygens_on_one_Si": 18, "O_O_bonds": 0}, "structure_from_the_learned_potentials": {"cell_angstrom": [10.5, 10.5, 30.0], "elements": "O Si Si Si O O O Si O O O Si Si O Si O Si Si Si O Si O O Si O O O Si Si O O O O O Si O O Si O O Si O O O O Si O O Si O O O O Si O Si O O O Si Si O O Si O O O O O O O O Hf O O Hf O O O O Hf O O Hf Hf O Hf O O O Hf O Hf O O O O O Hf O Hf O O O Hf O O Hf O O Hf Hf O O Hf O O O O Hf Hf O O O O Hf O Hf O O Hf O O O Hf O O O Hf O Hf O O Hf O Pa O O O O O O O Pa O In O O Pa O Pa Pa Pa O O O O O O In", "tags": "11100011111001000110111001011001110001011000001100101011000001110010000121212211121221122211111221212111221211112122221122111122221211222222112111111111111111111111111111", "positions_angstrom": [[2.976, 1.294, 12.696], [2.55, 8.123, 12.278], [6.545, 7.13, 9.372], [1.159, 3.825, 6.176], [6.919, 7.622, 6.192], [6.469, 1.469, 6.413], [10.3, 4.35, 10.192], [8.876, 5.296, 13.877], [9.671, 6.962, 18.905], [8.257, 2.296, 14.258], [5.565, 8.14, 10.209], [8.874, 3.632, 6.502], [10.361, 4.846, 8.677], [4.904, 10.453, 11.113], [3.841, 4.795, 5.98], [1.033, 4.197, 7.763], [7.846, 0.888, 7.091], [8.129, 1.324, 10.152], [4.347, 9.248, 10.178], [4.77, 3.497, 5.581], [7.376, 4.42, 11.105], [9.715, 1.027, 10.143], [3.827, 7.858, 13.186], [8.081, 8.376, 7.076], [1.217, 0.791, 8.413], [6.004, 4.154, 11.872], [1.856, 8.238, 7.594], [3.576, 2.908, 17.296], [0.402, 0.071, 9.592], [8.982, 2.022, 6.795], [10.392, 9.069, 9.046], [4.008, 3.776, 10.102], [3.07, 8.502, 10.806], [6.923, 8.79, 20.857], [2.26, 1.358, 7.31], [3.602, 4.779, 7.579], [3.718, 9.927, 8.804], [6.662, 2.004, 14.452], [2.317, 4.683, 5.388], [7.795, 2.938, 10.409], [4.916, 8.458, 14.215], [7.567, 8.204, 8.635], [1.594, 2.268, 6.162], [10.159, 4.002, 5.55], [4.715, 6.122, 5.658], [6.066, 3.047, 6.464], [7.786, 5.368, 15.002], [4.134, 9.402, 15.302], [0.318, 7.854, 8.069], [0.245, 6.421, 8.843], [1.427, 0.077, 10.831], [8.157, 9.908, 6.535], [1.56, 0.505, 15.298], [4.162, 3.597, 8.522], [9.697, 6.688, 13.564], [6.131, 0.024, 12.192], [7.372, 3.883, 5.94], [3.384, 2.216, 8.123], [7.768, 0.681, 8.676], [3.17, 9.232, 7.427], [5.41, 7.195, 6.668], [10.18, 4.228, 14.064], [7.189, 5.821, 10.162], [1.655, 0.438, 12.391], [5.585, 6.609, 8.183], [2.811, 0.039, 6.534], [1.847, 3.533, 11.894], [9.612, 7.793, 6.948], [8.996, 4.578, 7.824], [4.389, 8.449, 6.736], [5.712, 3.369, 8.036], [1.68, 9.351, 13.006], [4.112, 0.044, 24.184], [2.246, 1.943, 17.507], [5.585, 0.045, 22.799], [2.886, 0.011, 20.452], [2.82, 8.801, 24.556], [8.105, 7.043, 22.604], [6.358, 8.8, 17.192], [4.206, 8.855, 20.754], [0.426, 2.072, 18.794], [8.108, 3.544, 22.606], [9.487, 8.814, 20.713], [4.113, 3.544, 24.186], [6.697, 5.297, 23.09], [1.546, 7.093, 15.075], [0.35, 5.368, 19.473], [5.58, 7.045, 22.796], [0.014, 1.794, 24.607], [0.013, 8.795, 24.609], [5.667, 1.899, 19.125], [9.458, 5.315, 20.907], [8.294, 3.533, 20.452], [9.457, 1.642, 20.216], [3.937, 9.972, 18.576], [2.859, 0.045, 22.598], [5.26, 8.793, 24.612], [1.67, 8.796, 20.89], [9.364, 3.544, 24.187], [8.796, 8.037, 16.176], [1.446, 5.299, 23.085], [1.708, 1.852, 20.914], [1.595, 3.757, 19.045], [4.444, 7.073, 18.924], [1.45, 1.796, 23.083], [0.329, 7.047, 22.794], [6.034, 9.294, 13.274], [6.7, 1.794, 23.092], [6.992, 1.793, 20.947], [1.334, 0.094, 19.044], [5.62, 8.695, 19.197], [8.324, 7.047, 20.485], [5.584, 3.545, 22.799], [6.947, 5.287, 20.888], [1.449, 8.797, 23.082], [0.334, 0.046, 22.793], [0.011, 5.296, 24.609], [5.258, 5.296, 24.612], [5.664, 3.221, 14.633], [2.989, 3.548, 20.5], [9.362, 7.045, 24.186], [8.111, 0.038, 22.606], [1.708, 5.298, 21.023], [5.775, 5.405, 17.082], [1.603, 6.845, 12.053], [8.286, 10.498, 20.435], [2.857, 3.547, 22.602], [9.367, 0.042, 24.185], [8.071, 5.297, 24.56], [8.073, 1.797, 24.561], [0.398, 8.674, 19.132], [2.817, 5.3, 24.556], [4.722, 1.715, 17.265], [1.667, 6.993, 19.076], [6.698, 8.795, 23.089], [2.853, 7.054, 22.6], [0.332, 3.547, 22.794], [2.821, 1.797, 24.555], [4.11, 7.046, 24.184], [5.261, 1.794, 24.612], [3.112, 7.067, 20.49], [0.344, 1.214, 12.979], [8.071, 8.794, 24.562], [5.641, 5.354, 19.128], [4.202, 5.242, 20.645], [2.818, 10.31, 16.767], [9.18, 9.894, 18.502], [6.722, 0.82, 15.593], [6.815, 3.53, 19.023], [9.916, 1.737, 16.976], [3.313, 3.918, 16.125], [6.97, 6.995, 18.964], [5.568, 7.132, 14.892], [4.11, 3.205, 12.262], [1.068, 8.927, 17.054], [7.096, 6.831, 16.388], [7.458, 0.331, 11.284], [8.479, 4.832, 12.284], [0.188, 8.343, 15.0], [4.19, 3.638, 18.695], [7.969, 10.113, 16.777], [0.613, 4.997, 12.098], [10.26, 1.848, 14.881], [9.438, 10.237, 15.036], [6.747, 0.175, 18.94], [5.962, 1.38, 13.069], [9.64, 3.777, 18.9], [4.187, 1.704, 20.431], [3.708, 4.771, 13.416], [4.807, 5.041, 15.218]]}, "structure_after_r2SCAN": {"cell_angstrom": [10.5, 10.5, 30.0], "elements": "O Si Si Si O O O Si O O O Si Si O Si O Si Si Si O Si O O Si O O O Si Si O O O O O Si O O Si O O Si O O O O Si O O Si O O O O Si O Si O O O Si Si O O Si O O O O O O O O Hf O O Hf O O O O Hf O O Hf Hf O Hf O O O Hf O Hf O O O O O Hf O Hf O O O Hf O O Hf O O Hf Hf O O Hf O O O O Hf Hf O O O O Hf O Hf O O Hf O O O Hf O O O Hf O Hf O O Hf O Pa O O O O O O O Pa O In O O Pa O Pa Pa Pa O O O O O O In", "tags": "11100011111001000110111001011001110001011000001100101011000001110010000121212211121221122211111221212111221211112122221122111122221211222222112111111111111111111111111111", "positions_angstrom": [[2.928, 1.156, 12.758], [2.407, 8.057, 12.077], [6.542, 7.126, 9.366], [1.159, 3.825, 6.176], [6.919, 7.622, 6.192], [6.469, 1.469, 6.413], [10.403, 4.392, 10.225], [8.842, 5.06, 13.76], [9.266, 6.784, 18.45], [7.985, 2.386, 14.081], [5.558, 8.125, 10.217], [8.874, 3.632, 6.502], [10.361, 4.846, 8.677], [4.815, 10.404, 11.096], [3.841, 4.795, 5.98], [1.033, 4.197, 7.763], [7.846, 0.888, 7.091], [8.111, 1.286, 10.149], [4.308, 9.19, 10.139], [4.77, 3.497, 5.581], [7.304, 4.358, 11.045], [9.694, 0.97, 10.178], [3.723, 7.832, 12.945], [8.081, 8.376, 7.076], [1.217, 0.791, 8.413], [5.914, 4.043, 11.791], [1.856, 8.238, 7.594], [2.951, 2.862, 16.799], [0.397, 0.066, 9.571], [8.982, 2.022, 6.795], [10.392, 9.069, 9.046], [3.996, 3.76, 10.096], [2.983, 8.414, 10.624], [6.485, 8.598, 20.373], [2.26, 1.358, 7.31], [3.602, 4.779, 7.579], [3.718, 9.927, 8.804], [6.397, 2.111, 14.35], [2.317, 4.683, 5.388], [7.767, 2.896, 10.35], [4.745, 8.407, 14.042], [7.567, 8.204, 8.635], [1.594, 2.268, 6.162], [10.159, 4.002, 5.55], [4.715, 6.122, 5.658], [6.066, 3.047, 6.464], [7.819, 5.196, 14.941], [3.917, 9.314, 15.116], [0.318, 7.854, 8.069], [0.245, 6.421, 8.843], [1.488, 0.123, 10.751], [8.157, 9.908, 6.535], [1.133, 0.063, 14.953], [4.162, 3.597, 8.522], [9.751, 6.404, 13.472], [6.044, -0.0, 12.15], [7.372, 3.883, 5.94], [3.384, 2.216, 8.123], [7.768, 0.681, 8.676], [3.17, 9.232, 7.427], [5.41, 7.195, 6.668], [10.127, 3.97, 13.939], [7.145, 5.789, 10.151], [1.589, 0.39, 12.324], [5.585, 6.609, 8.183], [2.811, 0.039, 6.534], [1.875, 3.26, 11.677], [9.612, 7.793, 6.948], [8.996, 4.578, 7.824], [4.389, 8.449, 6.736], [5.712, 3.369, 8.036], [1.5, 9.258, 12.779], [3.638, -0.158, 23.709], [1.583, 1.911, 16.776], [5.11, -0.156, 22.324], [2.534, -0.171, 20.02], [2.345, 8.6, 24.081], [7.63, 6.842, 22.13], [6.114, 8.631, 16.782], [3.776, 8.654, 20.267], [-0.03, 1.841, 18.444], [7.634, 3.343, 22.131], [9.052, 8.59, 20.298], [3.638, 3.343, 23.712], [6.222, 5.096, 22.615], [1.519, 7.193, 14.699], [-0.1, 5.144, 19.001], [5.105, 6.844, 22.322], [-0.461, 1.593, 24.132], [-0.462, 8.594, 24.134], [5.146, 1.625, 18.523], [9.006, 5.109, 20.423], [7.795, 3.305, 19.981], [9.027, 1.471, 19.862], [3.758, 9.979, 18.194], [2.385, -0.156, 22.123], [4.786, 8.592, 24.137], [1.238, 8.637, 20.398], [8.89, 3.343, 23.712], [8.569, 7.981, 15.82], [0.972, 5.098, 22.61], [1.254, 1.643, 20.431], [1.155, 3.523, 18.58], [4.05, 6.893, 18.47], [0.975, 1.595, 22.608], [-0.146, 6.846, 22.319], [5.948, 9.282, 13.251], [6.225, 1.593, 22.617], [6.532, 1.571, 20.484], [1.122, -0.04, 18.501], [5.236, 8.494, 18.721], [7.916, 6.846, 20.04], [5.11, 3.344, 22.325], [6.488, 5.066, 20.408], [0.974, 8.596, 22.607], [-0.141, -0.155, 22.318], [-0.463, 5.095, 24.134], [4.783, 5.094, 24.138], [5.292, 3.287, 14.36], [2.547, 3.363, 20.04], [8.888, 6.844, 23.711], [7.636, -0.163, 22.131], [1.248, 5.079, 20.547], [5.424, 5.242, 16.667], [1.464, 6.78, 11.825], [7.86, 10.312, 20.004], [2.383, 3.346, 22.128], [8.893, -0.159, 23.711], [7.596, 5.096, 24.085], [7.599, 1.596, 24.086], [-0.004, 8.463, 18.704], [2.343, 5.099, 24.081], [4.015, 1.581, 16.703], [1.255, 6.757, 18.625], [6.224, 8.594, 22.615], [2.378, 6.853, 22.125], [-0.142, 3.346, 22.319], [2.346, 1.596, 24.08], [3.635, 6.845, 23.71], [4.787, 1.593, 24.137], [2.687, 6.858, 20.02], [0.238, 1.178, 12.823], [7.596, 8.593, 24.088], [5.211, 5.122, 18.677], [3.754, 5.046, 20.175], [2.458, 10.223, 16.447], [8.897, 9.787, 18.168], [6.429, 1.055, 15.605], [6.312, 3.268, 18.543], [9.382, 1.431, 16.675], [2.788, 4.003, 15.743], [6.592, 6.761, 18.489], [5.38, 7.024, 14.622], [4.026, 3.071, 12.14], [0.747, 8.701, 16.719], [6.897, 6.648, 16.135], [7.393, 0.322, 11.29], [8.413, 4.705, 12.204], [-0.014, 8.225, 14.677], [3.691, 3.452, 18.198], [7.696, 10.001, 16.403], [0.826, 4.835, 12.125], [9.971, 1.697, 14.669], [9.023, 10.216, 14.649], [6.436, 0.036, 18.44], [5.774, 1.366, 12.986], [9.181, 3.545, 18.452], [3.769, 1.555, 19.945], [3.223, 4.755, 13.081], [4.313, 5.124, 14.899]]}, "run_times": ["melt and quench of 2 cells with the learned potential PET-MAD, 64 runs (170 atoms): 4,447 to 6,312 s each on 4 vCPUs (AMD EPYC).", "r²SCAN relaxation, 128 runs (170 atoms): 335 to 3,341 s each on 16 vCPUs (AMD EPYC, Intel Xeon).", "HSE06 single point, 4 runs (170 atoms): 583 to 734 s each on 16 vCPUs (AMD EPYC)."]}